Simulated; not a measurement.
{"formula": "BN", "space_group": "P6_3/mmc", "property": "point defect", "of": {"defect": "interstitial Zn"}, "method": {"name": "r²SCAN+rVV10 supercell at one k-point, searched from several starting structures in PBEsol, corrected for its size, and set against HSE06's band edges, with the energies of the states that are stable or nearly so from a larger supercell of 200 atoms", "program": "VASP 6.6.1, with our DFT code for the band edges and the permittivity, and pydefect 0.10.1 for the correction", "known_error": "This sort of defect wasn't checked systematically, but donors' levels deeper than 0.1 eV were 0.4 eV from measured ones on average, and anion vacancies' 0.6 eV; formation energies were 0.5 eV off for Schottky and Frenkel pairs, nearly all in halides, and a like calculation of neutral oxygen vacancies was 0.8 eV off; those tests had no larger supercell."}, "notes": ["Charges from +2 to −2 were calculated, in a supercell of 96 atoms whose images lie 9.9 Å apart. There, at one mean-value k-point, away from Γ, VASP relaxed eight defect structures with PBEsol, and then, with r²SCAN+rVV10, the best at each charge that the defect held. A relaxation stops, often at its first step in the second functional, once it is predicted to gain under 4 meV more in the first or 8 meV in the second, and that gain is counted. One that runs out of steps may have up to 50 meV left. The size correction (after Kumagai and Oba) uses a static permittivity of 3.2 to 6.3 by axis.", "The remaining notes are on the crystal's structure and ground state.", "The gap in r²SCAN+rVV10 is typically 20 to 30% too narrow, by our tests."], "caution": "Some of these results are doubtful; see the notes after them.", "values": {"host_band_gap_eV": 5.52, "stable_charges": [2, 1, 0, -1], "transition_levels": [{"charges": "+2/+1", "above_valence_band_eV": 2.17, "below_conduction_band_eV": 3.34}, {"charges": "+1/0", "above_valence_band_eV": 2.75, "below_conduction_band_eV": 2.77}, {"charges": "0/-1", "above_valence_band_eV": 5.27, "below_conduction_band_eV": 0.25}], "formation_energy_with_fermi_level_at_valence_band_top_eV": {"+2": -0.29, "+1": 1.89, "0": 4.63, "-1": 9.9, "-2": 15.83}, "formation_energy_with_fermi_level_in_mid_gap_eV": 4.63, "growth_for_these_energies": {"favours_the_defect": "most", "chemical_potentials_from_elements_at_0_K_eV": {"Zn": 0.0}, "in_equilibrium_with": ["elemental Zn"]}, "unpaired_electrons": {"+2": 0, "+1": 1, "0": 0, "-1": 1}, "capture_of_a_carrier": {"charge_before": 1, "captures": "electron", "zero_phonon_line_eV": 2.77, "relaxation_energy_eV": 0.71, "mean_phonon_energy_meV": 72, "huang_rhys_factor": 9.9, "classical_barrier_to_nonradiative_capture_eV": 1.51, "emission_peak_if_radiative_eV": 2.07, "emission_width_at_300_K_eV": 0.56}}, "structure": {"cell": {"a": 2.501, "c": 6.526}, "sites": [["B", "2c", "1/3", "2/3", 0.25], ["N", "2d", "1/3", "2/3", 0.75]], "relaxed_in": "r²SCAN+rVV10", "starting_structure": "a measured one from the Crystallography Open Database"}, "ground_state": {"method": "r²SCAN+rVV10", "program": "our DFT code", "energy_above_hull_meV_per_atom": 0, "magnetic_order": "none"}, "notes_on_the_results": {"notes": ["Aligned by the mean electrostatic potential, HSE06's valence-band top lies 0.54 eV below r²SCAN+rVV10's, and its conduction-band bottom 0.23 eV above r²SCAN+rVV10's, whose gap is 4.76 eV with the supercell's settings. Unless it is said below, a deep level stays put while those edges move, so its depth changes by that edge's shift.", "With r²SCAN+rVV10, VASP also relaxed the states that are stable or nearly so in a larger supercell, of 200 atoms whose images lie 12.5 Å apart, and corrected them likewise. That changed their energies by 0.00 eV at +2, −0.06 eV at +1, −0.09 eV at 0 and −0.10 eV at −1. The results include those changes, while the structures, the relaxation that follows a capture and any other state's energy are the first cell's. Counting from the valence-band top, the first cell alone gave (+2/+1) at 2.24 eV; (+1/0) at 2.77 eV; (0/−1) at 5.28 eV.", "At a charge of +2, it has 6 N at 2.23 to 2.26 Å and 6 B at 2.37 Å. At a charge of +1, with one unpaired electron and 58% of the atoms' spin on one Zn, it has 6 N at 2.47 Å and 6 B at 2.48 Å. At a charge of 0, it has 6 B at 2.50 to 2.62 Å and 6 N at 2.59 to 2.66 Å. At a charge of −1, with one unpaired electron and 62% of the atoms' spin on two B and one Zn, it has 6 B at 2.21 to 2.59 Å and 6 N at 2.60 to 2.62 Å.", "At a charge of +1 the defect can capture an electron from the conduction-band bottom, which frees 2.77 eV. The atoms then move, by 2.5 amu^½ Å in mass-weighted distance, and give 0.71 eV to phonons, so the emission peaks at 2.07 eV. Of that relaxation, 0.13 eV is the correction for the cell's size, mostly for the ions' polarisation beyond it. The motion and its forces are only those within the cell. By the forces that set off that motion, the phonons' mean energy is 72 meV, and so the Huang–Rhys factor is 9.9. That makes the band 0.53 eV wide at half its height in the cold, and 0.56 eV at 300 K. The two states' parabolas cross 1.5 eV up, which is the classical barrier to capture without light. Any error in HSE06's gap passes into these energies. Stiff modes rule the phonons' mean energy, so the Huang–Rhys factor is a lower bound. In our tests in GaN, this method's emission peaks were 0.15 to 0.9 eV too low.", "With the Fermi level less than 0.14 eV above the valence-band top its energy is below zero, so it would form until it had pushed the Fermi level back.", "The size correction reaches 1.8 eV in the first supercell, so the energy at a charge of +2 is less sure. Each charge's spin was chosen at a k-point that splits degenerate levels, and in PBEsol unless another came close there, so a higher one may be the true one. Only its likeliest places were calculated, so a lower one may have been missed. Only the nearest neighbours are listed, so longer bonds may be left out. HSE06 often makes so wide a gap too narrow, by a few tenths of an eV or, in the widest, by over 2 eV, so levels may lie further from one edge or both than is given, and one just inside the true gap may be missed. The edges' error also passes into the formation energies of charged states, and of those with a shallow or localised carrier.", "The functionals r²SCAN+rVV10, HSE06 and DD-RSH-CAM agree that this defect can turn positive (a donor level) or negative (an acceptor level), and that it is stable at a charge of +2, +1, 0 and −1. A level counts here however deep it is, and needn't dope the crystal. Of the levels that can be compared, (+2/+1) differs most: r²SCAN+rVV10, HSE06 and DD-RSH-CAM put it 39%, 42% and 47% of the way up their gaps, and differ by 8% of the gap. These results aren't independent: each hybrid starts from r²SCAN+rVV10's structures and spins and tries no other charge, and r²SCAN+rVV10 takes HSE06's band edges.", "Across a series of dopants between the atoms in this crystal, r²SCAN+rVV10, HSE06 and DD-RSH-CAM agree on the trend of the levels that all three give as values. Among 7 dopants, 41 pairs of those levels have the same charges and lie at least 5% of the gap apart in some functional, and all three put 41 of these pairs in the same order. That leaves out any level that one of them doesn't settle, on which they may agree less. On whether a dopant can turn positive, negative, both or neither anywhere in the gap, they agree for 7 of the 7 whose stable charges all three give."]}, "run_times": {"this_property": ["Our DFT code, r²SCAN single point, 2 runs (4 atoms): 3 s (324 k-points) and 7 s (1,350 k-points) on 4 vCPUs.", "Our DFT code, r²SCAN single point with band energies, 4 runs (4 atoms): from 2 s (720 k-points, bands at 4 k-points) to 4 s (324 k-points, bands at 140 k-points) on 4 vCPUs, summing to 12 s.", "Our DFT code, HSE06 single point with band energies (4 atoms, 192 k-points, bands at 6 k-points): 12 s on 16 vCPUs (AMD EPYC).", "Our DFT code, r²SCAN DFPT Γ-point phonons, permittivity and Born charges with their ground state (4 atoms, 324 k-points, further k-points of its own for the field's response): 8 s on 4 vCPUs (Intel Xeon 6975P-C).", "pydefect, finite-size charge corrections, 15 runs: 2 to 4 s each on 4 vCPUs, summing to 37 s.", "Its runs, timed or not, include those on the perfect crystal, and any on an element, but not those behind its hull of competing phases."]}}